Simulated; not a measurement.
{"formula": "Ba2RhHfO6", "space_group": "Fm-3m", "property": "band gap", "method": {"name": "HSE06, without phonons or spin–orbit coupling", "program": "The DFT code, with its own PAW data", "known_error": "In our one test on a magnet of a 4d or 5d metal HSE06's gap was about 2 eV wider than the measured one, and in 44 magnetic insulators of 3d metals it missed by 0.7 eV on average."}, "notes": ["An atomic sphere holds only a third to three quarters of a 4d or 5d ion's spin.", "The remaining notes are on the crystal's structure and ground state.", "Without a U, r²SCAN can turn an insulating oxide or halide with moments into a metal.", "The magnetic orders were compared without spin–orbit coupling, which is strong on Rh, and can change which is lowest.", "r²SCAN can give a metal moments that are too large, or that the real one lacks, and can choose the wrong order."], "caution": "Some of these results are doubtful; see the notes after them.", "values": {"band_gap_eV": 0.57, "gap_type": null, "least_direct_gap_eV": null, "sizes_of_the_largest_moments_within_atomic_spheres_μB": {"Rh": 0.63}}, "structure": {"cell": {"a": 8.162}, "sites": [["Ba", "8c", 0.25, 0.25, 0.25], ["Rh", "4a", 0, 0, 0], ["Hf", "4b", 0.5, 0.5, 0.5], ["O", "24e", 0.2462, 0, 0]], "relaxed_in": "r²SCAN", "starting_structure": "a calculated one from the Alexandria database"}, "ground_state": {"method": "r²SCAN", "program": "dft", "energy_above_hull_meV_per_atom": 12, "band_gap_eV": 0.0, "band_gap_with_spin_orbit_eV": 0.0, "magnetic_order": "ferromagnetic"}, "notes_on_the_results": {"notes": ["By itself the majority spin has a gap of 3.42 eV, and the minority spin one of 0.57.", "The band edges were sought over the whole zone, but the least direct gap wasn't.", "HSE06's state is the lowest that the DFT code found in a search among other orbitals, spin states and valences, in the ground state's cell and magnetic order.", "It lies 29 meV per atom below the state that HSE06 reaches without a search, which has no gap.", "Its electrons have less symmetry than the structure, which wasn't relaxed in that state.", "A distortion would probably widen the gap.", "The search can miss a lower state, and doesn't try orders of the charges or orbitals that need a larger cell.", "The gap is from a k-mesh of 125 points, and changes by under 1% on one of 343.", "HSE06 can hold up moments and open a false gap in a compound of a 4d or 5d metal that is really a metal, as many ruthenates and molybdates are.", "The structure was relaxed as a metal's, since r²SCAN leaves it no gap.", "The remaining notes are on the crystal's structure and ground state.", "The Rh ions lie on a symmetry axis and, by a rough count from the net moment, may have their d level partly filled. Uniform strains that split it led to no clearly lower state, but no run started from a Jahn–Teller distortion that alternates from ion to ion. So r²SCAN could have missed a gap that needs such a distortion, or an order of the orbitals or charges."]}, "run_times": {"this_property": ["HSE06 single point (10 atoms, 5×5×5 k-mesh, spin-polarised): 55 s on 16 vCPUs (Intel Xeon).", "HSE06 search for a lower state of the electrons (10 atoms, 5×5×5 k-mesh, spin-polarised): 28 min on 16 vCPUs (Intel Xeon).", "HSE06 single point with a search for the band edges (10 atoms, 5×5×5 k-mesh, spin-polarised): 64 s on 16 vCPUs (Intel Xeon).", "HSE06 single point with a search for the band edges, on a denser k-mesh (10 atoms, 7×7×7 k-mesh, spin-polarised): 2.7 min on 16 vCPUs (Intel Xeon).", "Together these used 8.8 vCPU-hours."]}}